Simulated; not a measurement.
{"series": "Al adatoms on metals' bcc (211) faces", "what_changes": "the substrate's metal", "about": "These values are gathered from the members' own records, and the series may have further members that aren't given here. A pair of members is compared in the methods that have both. The methods disagree on it if two put it in opposite orders, each by more than any stated margin, and it's otherwise too close to tell if one is within that margin. Signs are counted likewise. A percentage is null where the mean size is within the margin. Agreement between methods doesn't show that they're right.", "quantities": [{"quantity": "barrier for hopping, in the easiest direction, in eV", "methods_and_checks": ["Plane-wave PAW in the DFT code. Sites and paths were searched on a learned potential that was corrected to each member's first method, and were converged in every semilocal one, while any hybrid's values are single points. A barrier for hopping is the highest saddle on the lowest route that was found from the adatom's lowest site to a copy of it, less that site's energy. On flat faces, mostly of metals, r²SCAN+rVV10's barriers have a median error of 26% against 87 measurements, which misses our mark of 20%."], "members": [{"member": "Mo(211)", "note": "Its own record lists a doubt.", "r²SCAN+rVV10": 0.452, "PBEsol": 0.424, "RPBE": 0.401}, {"member": "W(211)", "note": "Its own record lists a doubt.", "PBEsol": 0.458, "r²SCAN+rVV10": 0.49, "RPBE": 0.432}], "agreement": {"margin": 0.02, "all methods": {"on_each_member's_sign": {"agree": 2, "disagree": 0}, "on_each_pair's_order": {"agree": 1, "disagree": 0}}, "PBEsol against r²SCAN+rVV10": {"on_each_member's_sign": {"agree": 2, "disagree": 0}, "on_each_pair's_order": {"agree": 1, "disagree": 0}, "mean_difference": -0.03, "mean_absolute_difference_as_percent_of_the_mean_size": 6.4, "mean_absolute_difference_in_changes_between_members_as_percent_of_their_mean_size": 10.5}, "RPBE against r²SCAN+rVV10": {"on_each_member's_sign": {"agree": 2, "disagree": 0}, "on_each_pair's_order": {"agree": 1, "disagree": 0}, "mean_difference": -0.0545, "mean_absolute_difference_as_percent_of_the_mean_size": 11.6, "mean_absolute_difference_in_changes_between_members_as_percent_of_their_mean_size": 18.4}}}, {"quantity": "barrier for hopping, in any other direction, in eV", "methods_and_checks": ["Plane-wave PAW in the DFT code. Sites and paths were searched on a learned potential that was corrected to each member's first method, and were converged in every semilocal one, while any hybrid's values are single points. A barrier for hopping is the highest saddle on the lowest route that was found from the adatom's lowest site to a copy of it, less that site's energy. On flat faces, mostly of metals, r²SCAN+rVV10's barriers have a median error of 26% against 87 measurements, which misses our mark of 20%."], "members": [{"member": "Mo(211)", "note": "Its own record lists a doubt.", "r²SCAN+rVV10": 1.881, "PBEsol": 1.831, "RPBE": 1.66}, {"member": "W(211)", "note": "Its own record lists a doubt.", "PBEsol": 1.755, "r²SCAN+rVV10": 1.806, "RPBE": 1.574}], "agreement": {"margin": 0.02, "all methods": {"on_each_member's_sign": {"agree": 2, "disagree": 0}, "on_each_pair's_order": {"agree": 1, "disagree": 0}}, "PBEsol against r²SCAN+rVV10": {"on_each_member's_sign": {"agree": 2, "disagree": 0}, "on_each_pair's_order": {"agree": 1, "disagree": 0}, "mean_difference": -0.0505, "mean_absolute_difference_as_percent_of_the_mean_size": 2.7, "mean_absolute_difference_in_changes_between_members_as_percent_of_their_mean_size": 1.3}, "RPBE against r²SCAN+rVV10": {"on_each_member's_sign": {"agree": 2, "disagree": 0}, "on_each_pair's_order": {"agree": 1, "disagree": 0}, "mean_difference": -0.227, "mean_absolute_difference_as_percent_of_the_mean_size": 12.3, "mean_absolute_difference_in_changes_between_members_as_percent_of_their_mean_size": 14.7}}}, {"quantity": "barrier for exchange with a surface atom, in eV", "methods_and_checks": ["Plane-wave PAW in the DFT code. Sites and paths were searched on a learned potential that was corrected to each member's first method, and were converged in every semilocal one, while any hybrid's values are single points. In an exchange the adatom takes a surface atom's place, and that atom becomes the adatom. On flat faces, mostly of metals, r²SCAN+rVV10's barriers have a median error of 26% against 87 measurements, which misses our mark of 20%."], "members": [{"member": "Mo(211)", "note": "Its own record lists a doubt.", "r²SCAN+rVV10": 1.746, "PBEsol": 1.653, "RPBE": 1.528}, {"member": "W(211)", "note": "Its own record lists a doubt.", "PBEsol": 2.263, "r²SCAN+rVV10": 2.408, "RPBE": 2.147}], "agreement": {"margin": 0.02, "all methods": {"on_each_member's_sign": {"agree": 2, "disagree": 0}, "on_each_pair's_order": {"agree": 1, "disagree": 0}}, "PBEsol against r²SCAN+rVV10": {"on_each_member's_sign": {"agree": 2, "disagree": 0}, "on_each_pair's_order": {"agree": 1, "disagree": 0}, "mean_difference": -0.119, "mean_absolute_difference_as_percent_of_the_mean_size": 5.7, "mean_absolute_difference_in_changes_between_members_as_percent_of_their_mean_size": 7.9}, "RPBE against r²SCAN+rVV10": {"on_each_member's_sign": {"agree": 2, "disagree": 0}, "on_each_pair's_order": {"agree": 1, "disagree": 0}, "mean_difference": -0.24, "mean_absolute_difference_as_percent_of_the_mean_size": 11.5, "mean_absolute_difference_in_changes_between_members_as_percent_of_their_mean_size": 6.5}}}, {"quantity": "adsorption energy, in eV", "methods_and_checks": ["Plane-wave PAW in the DFT code. Sites and paths were searched on a learned potential that was corrected to each member's first method, and were converged in every semilocal one, while any hybrid's values are single points. An adsorption energy is from the clean slab and the free atom, and is negative where the atom binds. Against 26 measured adsorption energies of metal atoms, nearly all on metals, r²SCAN+rVV10's median error is 26% (0.53 eV; always guessing the measured median gives 15%), and it binds too strongly in 21. That misses our mark of 10%."], "members": [{"member": "Mo(211)", "note": "Its own record lists a doubt.", "r²SCAN+rVV10": -4.862, "PBEsol": -4.867, "RPBE": -4.106}, {"member": "W(211)", "note": "Its own record lists a doubt.", "PBEsol": -5.006, "r²SCAN+rVV10": -5.044, "RPBE": -4.252}], "agreement": {"margin": 0.02, "all methods": {"on_each_member's_sign": {"agree": 2, "disagree": 0}, "on_each_pair's_order": {"agree": 1, "disagree": 0}}, "PBEsol against r²SCAN+rVV10": {"on_each_member's_sign": {"agree": 2, "disagree": 0}, "on_each_pair's_order": {"agree": 1, "disagree": 0}, "mean_difference": 0.0165, "mean_absolute_difference_as_percent_of_the_mean_size": 0.4, "mean_absolute_difference_in_changes_between_members_as_percent_of_their_mean_size": 23.6}, "RPBE against r²SCAN+rVV10": {"on_each_member's_sign": {"agree": 2, "disagree": 0}, "on_each_pair's_order": {"agree": 1, "disagree": 0}, "mean_difference": 0.774, "mean_absolute_difference_as_percent_of_the_mean_size": 15.6, "mean_absolute_difference_in_changes_between_members_as_percent_of_their_mean_size": 19.8}}}]}